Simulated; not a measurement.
{"formula": "Y5Rh2Ir", "space_group": "Pbam", "property": "optical response and colour of a metal", "method": {"name": "r²SCAN", "program": "dft", "known_error": "In our tests on 21 metals, its reflectance near 633 nm missed the measured one by 4 percentage points in the median, but by 19 to 28 in copper, TiN and AuAl₂, and in an earlier test by 38 in VN."}, "notes": ["The spectrum is that of independent particles, without local fields or spin–orbit coupling. The free electrons' damping isn't calculated, but taken as 0.1 eV. The transitions between bands are smeared by 0.1 eV, and their lifetimes, which would smooth peaks and dips, are left out.", "A reflectance is a flat surface's at normal incidence, and the colour is that of its mirror reflection in daylight. They and ε are means over polarisations. The film is free-standing and has that mean ε, and the sunlight is AM1.5G. The sphere is far smaller than the wavelength, and a value for a range is a mean over photon energy. The dip is the lowest clear local minimum from 390 to 750 nm, and its place is only rough.", "The lowest plasmon is taken as the first energy at which ε₁ rises through zero with an ε₂ under 2, or under 5 if that zero is sharp. The strongest peak of energy loss can lie far higher. Over 8 eV ε₁ often grazes zero, so the plasmon can be many eV wide, and another zero could have counted. Its energy hasn't been tested against measurement."], "values": {"unscreened_plasma_energy_of_free_electrons_eV": 2.39, "least_unscreened_plasma_energy_over_polarisations_eV": 2.24, "polarisation_of_plasmon_and_onset": "along b", "lowest_plasmon_eV": 11.54, "interband_onset_eV": null, "reflectance_percent": {"450 nm": 51, "550 nm": 48, "633 nm": 48, "650 nm": 50}, "permittivity_at_633_nm": {"ε1": 1.1, "ε2": 15}, "dip_in_reflectance": {"wavelength_nm": 600, "reflectance_percent": 46}, "interband_ε2": {"0.5 eV": 59, "0.75 eV": 46, "1 eV": 36, "1.25 eV": 32, "1.5 eV": 23, "2 eV": 15, "3 eV": 15, "5 eV": 6.4}, "colour_CIELAB": {"L*": 75, "a*": 0, "b*": -3, "C*": 3}, "sunlight_absorbed_by_an_opaque_piece_percent": 45, "daylight_through_a_10_nm_film_percent": 27, "width_of_hyperbolic_range_eV": 0.0, "absorption_of_a_small_sphere_in_water_um2_per_um3": {"400 to 700 nm": 15, "700 to 1350 nm": 5.5}, "mean_interband_ε2_from_800_to_2500_nm": 38}, "structure": {"cell": {"a": 7.561, "b": 12.198, "c": 4.199}, "sites": [["Y", "2a", 0, 0, 0], ["Y", "4g", 0.1679, 0.2971, 0], ["Y", "4h", 0.1712, 0.596, 0.5], ["Rh", "4h", 0.0258, 0.8277, 0.5], ["Ir", "2c", 0, 0.5, 0]], "relaxed_in": "r²SCAN", "starting_structure": "a calculated one from the Alexandria database"}, "ground_state": {"method": "r²SCAN", "program": "dft", "energy_above_hull_meV_per_atom": 51, "magnetic_order": "none"}, "notes_on_the_results": {"notes": ["The free electrons' plasma energy is 2.39 eV (2.2 along a, 2.5 along b and 2.4 along c). The plasmon is given for light polarised along b, where the crystal conducts best. That polarisation's ε₁ first rises through zero at 0.27 eV, but with an ε₂ of 93 that is too damped to count as a plasmon. The lowest zero that is sharp, or has little loss, is the plasmon at 11.54 eV.", "For light polarised along b, the ε₂ of the transitions between bands is already over 1 at 0.3 eV, the lowest energy that is looked at, so no onset is given. A clear window, in which it stays under 1 just above the plasmon, is looked for only where the plasmon lies under 5 eV.", "At 633 nm, by axis, ε is 2.4 + 15i along a, 1.7 + 15i along b and −0.81 + 16i along c. Depending on the polarisation, it reflects 46% along a, 47% along b and 51% along c, a contrast of 5 points.", "The absorption of a small sphere of it in water has no strong, clear peak between 0.5 and 5 eV, but rises to 83 μm² per μm³ by 5 eV. The sphere's plasmon needs ε₁ near −3.5 and a small ε₂.", "From 0.69 eV to 2.00 eV, ε₁ is negative for one polarisation and positive for another, and that is the widest of several such stretches. But to count as hyperbolic it has to be larger in size than ε₂ in both, and no such range is 0.05 eV wide. Within that stretch it comes nearest at 1.23 eV, where ε is 5.4 + 33i along a, −5.3 + 33i along b and −1.9 + 34i along c."]}, "run_times": {"this_property": ["r²SCAN single point with independent-particle optics (16 atoms, 162 k-points, 296 bands, k·p interpolation between the k-points): 2.7 min on 16 vCPUs (Intel Xeon)."]}}